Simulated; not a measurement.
{"material": "amorphous SiO₂/largely crystalline HfO₂ with an oxide layer of 75% Ce and 25% Tc", "family": "dipole layers between amorphous silica and largely crystalline hafnia", "design": {"dopant": "Ce", "codopant": "Tc", "share": 25}, "added_cations_1e14_per_cm2": {"Ce": 5.44, "Tc": 1.81}, "method": "Learned potentials made this structure. NEP89 quenched the two films, and PET-MAD relaxed them, and then, with every mass set to 25 u, melted the middle of the stack at 5000 K, held it at 3200 K for 4.5 ps, cooled it to 1400 K in 9 ps and then to 100 K, and relaxed it. r²SCAN at 500 eV (PAW, Γ point, dipole correction) then relaxed it for up to 12 steps, towards 0.12 eV/Å. Atoms tagged 0 stayed where the potentials put them, and those tagged 2 moved as one body. The undoped stacks' and crystalline oxides' values were calculated beforehand in the DFT code, with the same PAW files. A threshold shift is the vacuum step of a blank, which is the same stack with a layer of HfO₂, less this stack's. In trials with Tc alone, no chain of bonds joined the silica to the hafnia in 8 of 11 cells. The shift of such a cell is that of two separate faces with the oxide between them, and not of a bonded gate stack.", "check_against_measurements": "This method missed its check: for six elements, differences between mean shifts were 0.32 V off, where 0.25 was allowed and predicting no change gives 0.44. That supports a large change's direction, and not its size. The other quantities are unchecked. No measured shift was compared for Ce. No measured shift was compared for Tc.", "limits": "There is no silicon channel, gate metal or fixed charge, and the layer was put at the interface by hand. The potentials have no explicit long-range electrostatics. PET-MAD's energies favour large dipoles more than r²SCAN's do, so it probably exaggerates differences between layers. The slab's free faces can set its gap. The melt's height is fixed by an assumed volume for each oxide, which the added thickness mostly repeats.", "note": "This is one small glass. Its step scatters from glass to glass by 0.6 to 1.2 V, depending on the layer, so only the mean of many is a prediction. A state's shares are as the DFT code divides it among the atoms, and another division would give other shares.", "zero_of_the_shifts": "The blank only adds HfO₂ to HfO₂, which should shift nothing, yet its vacuum step lies 0.26 ± 0.05 V from that of the stack with no layer, for an unknown cause. So the zero of these shifts is unsure by about that much, and those from the blank were mostly more negative than the measured ones.", "threshold_shift_of_all_cells_V": {"mean": -0.52, "standard_error": 0.061, "cells": 114, "mean_from_the_stack_with_no_layer": -0.253}, "r2SCAN": {"vacuum_step_hafnia_less_silica_eV": -1.778, "slab_gap_eV": 1.292, "highest_filled_state_shares": {"O": 0.9, "Si": 0.02, "Hf": 0.01, "Ce": 0.06, "Tc": 0.02}, "lowest_empty_state_shares": {"O": 0.09, "Si": 0.0, "Hf": 0.0, "Ce": 0.83, "Tc": 0.07}, "threshold_shift_V": 0.356, "largest_force_left_eV_per_angstrom": 0.08, "dopants": {"Ce": {"effective_coordination_number": 5.2, "oxygen_bond_angstrom": 2.245, "share_of_its_oxygens_on_Si": 0.43, "share_of_its_oxygens_on_Hf": 0.43}, "Tc": {"effective_coordination_number": 3.87, "oxygen_bond_angstrom": 1.736, "share_of_its_oxygens_on_Si": 0.22, "share_of_its_oxygens_on_Hf": 0.22}}, "Si_O_Si_bridges": 41, "oxygens_on_one_Si": 14, "O_O_bonds": 0}, "structure_from_the_learned_potentials": {"cell_angstrom": [10.5, 10.5, 30.0], "elements": "O O Si O O O O O O Si Si O Si Si Si O O O Si O O O Si O O O Si Si O O Si O O O Si O Si O O Si O O O O O Si O Si O Si Si O O Si Si Si O O O O O Si O O O O Si Si O O O O Hf Hf O Hf O O Hf O Hf O O Hf Hf O Hf O Hf O O O O O O Hf O O O O O Hf O Hf O O Hf Hf O O Hf O O O O O O O O O Hf O O O O Hf O O Hf Hf Hf O O Hf O Hf Hf O O O O O Hf O O O O Ce O O O Tc O O O Ce O O O O O Tc O Ce O O O Ce Ce O Ce", "tags": "100001000111110101000100000111101001000111011101100111001001000100101010111212121111222121222211111122111121212122212122121122121111222222221122111111111111111111111111111", "positions_angstrom": [[5.385, 4.616, 10.045], [2.27, 1.735, 8.28], [4.449, 5.534, 6.082], [8.019, 7.15, 5.09], [8.524, 3.012, 6.314], [10.127, 5.084, 13.006], [5.318, 6.712, 5.341], [0.569, 9.319, 8.53], [6.514, 10.289, 7.58], [2.799, 1.799, 9.865], [3.991, 8.999, 12.639], [5.654, 9.012, 9.498], [1.183, 2.168, 12.505], [3.775, 3.179, 13.611], [6.81, 8.898, 8.397], [8.748, 8.31, 18.979], [5.598, 1.404, 5.717], [8.322, 9.025, 9.022], [6.651, 0.181, 5.982], [6.735, 7.722, 7.288], [9.37, 0.597, 7.733], [5.304, 9.977, 12.796], [8.494, 4.187, 7.427], [1.124, 5.967, 8.205], [9.398, 8.479, 6.781], [2.342, 7.92, 7.059], [1.857, 1.486, 6.692], [9.457, 4.297, 9.939], [8.334, 3.773, 10.927], [5.557, 0.268, 15.315], [1.69, 10.24, 14.092], [7.057, 4.287, 8.127], [9.688, 1.615, 17.453], [2.818, 5.676, 5.988], [5.484, 4.293, 8.472], [1.46, 1.286, 13.848], [4.62, 2.615, 6.215], [8.17, 0.663, 5.545], [8.886, 5.684, 7.011], [4.229, 9.712, 9.878], [7.62, 6.228, 16.999], [9.249, 4.258, 17.09], [1.88, 10.378, 6.46], [3.845, 8.682, 11.067], [2.229, 3.43, 12.962], [0.442, 6.098, 9.655], [4.791, 5.529, 7.678], [4.129, 4.374, 11.04], [6.847, 1.707, 13.342], [1.972, 9.331, 7.694], [1.638, 6.504, 6.739], [0.558, 4.546, 10.412], [6.571, 8.783, 17.272], [6.815, 5.395, 15.865], [9.27, 1.555, 6.41], [6.573, 7.714, 5.668], [9.309, 5.924, 9.595], [0.367, 1.914, 6.133], [4.869, 4.063, 5.482], [4.086, 0.812, 10.261], [4.868, 2.918, 7.816], [9.285, 6.987, 6.128], [3.149, 9.836, 8.686], [6.662, 3.843, 16.559], [9.59, 3.572, 8.455], [6.321, 9.27, 5.195], [5.6, 0.776, 13.735], [9.541, 9.507, 8.037], [1.662, 1.559, 11.058], [3.066, 2.214, 5.895], [0.949, 7.104, 10.768], [0.346, 6.641, 5.737], [4.917, 4.448, 20.686], [8.36, 4.369, 20.791], [3.147, 8.45, 20.933], [3.194, 0.765, 23.373], [6.745, 0.463, 21.272], [8.444, 9.857, 22.894], [5.02, 9.47, 20.791], [6.693, 7.452, 24.908], [10.18, 1.81, 19.582], [3.187, 1.079, 17.447], [10.265, 5.751, 21.294], [6.626, 1.681, 19.587], [10.194, 6.013, 23.384], [3.19, 4.639, 24.858], [8.448, 3.348, 24.481], [6.657, 5.685, 21.167], [4.946, 8.6, 24.478], [1.353, 8.29, 19.097], [1.446, 7.129, 23.092], [4.943, 1.884, 23.088], [4.945, 7.131, 23.09], [3.192, 9.889, 24.841], [10.216, 8.417, 21.094], [8.468, 9.523, 20.822], [1.421, 2.847, 19.267], [10.146, 3.264, 20.996], [1.391, 0.325, 19.159], [10.235, 0.512, 21.202], [10.193, 7.451, 24.907], [3.194, 6.012, 23.384], [3.077, 0.501, 21.208], [1.476, 4.344, 20.752], [8.382, 2.937, 19.198], [8.406, 0.375, 19.323], [6.693, 6.015, 23.381], [3.179, 1.693, 19.513], [10.198, 2.199, 24.901], [4.741, 5.638, 19.074], [8.444, 8.603, 24.479], [6.808, 8.44, 20.837], [8.449, 4.607, 22.901], [1.448, 1.883, 23.082], [1.44, 9.855, 22.894], [1.428, 5.747, 19.263], [6.696, 9.895, 24.85], [10.435, 9.42, 16.87], [4.95, 9.856, 22.895], [10.199, 4.641, 24.859], [1.439, 9.583, 20.816], [3.194, 2.195, 24.908], [8.648, 5.719, 19.353], [3.929, 3.635, 15.147], [4.94, 4.605, 22.902], [4.944, 3.348, 24.483], [6.58, 3.197, 20.917], [6.695, 4.642, 24.852], [3.198, 7.043, 19.404], [1.816, 9.656, 17.443], [10.261, 6.951, 19.658], [3.206, 5.774, 21.193], [8.443, 7.132, 23.09], [10.196, 0.764, 23.374], [6.694, 2.202, 24.904], [1.444, 8.599, 24.479], [6.694, 0.766, 23.376], [3.197, 7.449, 24.91], [10.194, 9.893, 24.849], [8.446, 1.883, 23.088], [4.975, 0.399, 19.414], [3.262, 3.238, 20.91], [1.447, 3.348, 24.48], [1.444, 4.604, 22.899], [8.191, 8.625, 15.069], [3.188, 5.621, 11.416], [10.122, 2.476, 12.538], [8.275, 3.478, 13.058], [0.101, 7.076, 14.73], [7.01, 1.53, 17.451], [4.883, 2.831, 18.887], [9.568, 8.274, 14.099], [3.165, 8.099, 17.352], [4.917, 8.139, 19.256], [2.511, 9.641, 12.876], [8.391, 9.82, 17.247], [5.441, 6.301, 15.776], [4.17, 1.607, 13.666], [7.502, 5.037, 14.432], [3.278, 3.3, 10.173], [4.736, 3.847, 12.475], [8.43, 2.822, 16.905], [0.102, 9.72, 13.916], [6.761, 6.971, 18.899], [8.622, 2.402, 15.258], [2.35, 9.816, 15.474], [4.15, 7.871, 13.782], [4.808, 2.171, 16.558], [1.341, 5.765, 12.475], [9.068, 7.793, 12.609], [4.792, 8.312, 15.83]]}, "structure_after_r2SCAN": {"cell_angstrom": [10.5, 10.5, 30.0], "elements": "O O Si O O O O O O Si Si O Si Si Si O O O Si O O O Si O O O Si Si O O Si O O O Si O Si O O Si O O O O O Si O Si O Si Si O O Si Si Si O O O O O Si O O O O Si Si O O O O Hf Hf O Hf O O Hf O Hf O O Hf Hf O Hf O Hf O O O O O O Hf O O O O O Hf O Hf O O Hf Hf O O Hf O O O O O O O O O Hf O O O O Hf O O Hf Hf Hf O O Hf O Hf Hf O O O O O Hf O O O O Ce O O O Tc O O O Ce O O O O O Tc O Ce O O O Ce Ce O Ce", "tags": "100001000111110101000100000111101001000111011101100111001001000100101010111212121111222121222211111122111121212122212122121122121111222222221122111111111111111111111111111", "positions_angstrom": [[5.361, 4.568, 10.053], [2.27, 1.735, 8.28], [4.449, 5.534, 6.082], [8.019, 7.15, 5.09], [8.524, 3.012, 6.314], [10.065, 4.768, 13.01], [5.318, 6.712, 5.341], [0.569, 9.319, 8.53], [6.514, 10.289, 7.58], [2.812, 1.699, 9.853], [3.974, 8.716, 12.53], [5.671, 8.989, 9.508], [1.174, 1.926, 12.467], [3.772, 2.895, 13.518], [6.81, 8.898, 8.397], [8.693, 7.984, 18.87], [5.598, 1.404, 5.717], [8.322, 9.029, 9.021], [6.651, 0.181, 5.982], [6.735, 7.722, 7.288], [9.37, 0.597, 7.733], [5.297, 9.677, 12.7], [8.494, 4.187, 7.427], [1.124, 5.967, 8.205], [9.398, 8.479, 6.781], [2.342, 7.92, 7.059], [1.857, 1.486, 6.692], [9.462, 4.269, 9.932], [8.344, 3.685, 10.886], [5.421, 0.021, 15.18], [1.657, 9.952, 13.989], [7.057, 4.287, 8.127], [9.633, 1.29, 17.369], [2.818, 5.676, 5.988], [5.484, 4.293, 8.472], [1.436, 1.008, 13.797], [4.62, 2.615, 6.215], [8.17, 0.663, 5.545], [8.886, 5.684, 7.011], [4.23, 9.644, 9.865], [7.638, 5.992, 16.892], [9.295, 3.954, 16.983], [1.88, 10.378, 6.46], [3.808, 8.508, 10.945], [2.205, 3.187, 12.952], [0.47, 6.058, 9.675], [4.791, 5.529, 7.678], [4.126, 4.265, 11.052], [6.77, 1.468, 13.282], [1.972, 9.331, 7.694], [1.638, 6.504, 6.739], [0.566, 4.481, 10.401], [6.477, 8.495, 17.14], [6.777, 5.106, 15.851], [9.27, 1.555, 6.41], [6.573, 7.714, 5.668], [9.333, 5.9, 9.627], [0.367, 1.914, 6.133], [4.869, 4.063, 5.482], [4.112, 0.734, 10.284], [4.868, 2.918, 7.816], [9.285, 6.987, 6.128], [3.149, 9.836, 8.686], [6.688, 3.569, 16.609], [9.59, 3.572, 8.455], [6.321, 9.27, 5.195], [5.522, 0.521, 13.589], [9.541, 9.507, 8.037], [1.664, 1.378, 11.01], [3.066, 2.214, 5.895], [0.976, 6.996, 10.844], [0.346, 6.641, 5.737], [4.859, 4.093, 20.607], [8.304, 4.016, 20.688], [3.08, 8.075, 20.843], [3.136, 0.383, 23.27], [6.696, 0.09, 21.16], [8.386, 9.475, 22.791], [4.952, 9.115, 20.687], [6.635, 7.07, 24.804], [10.123, 1.452, 19.493], [3.127, 0.641, 17.366], [10.214, 5.381, 21.177], [6.588, 1.318, 19.478], [10.136, 5.631, 23.281], [3.132, 4.257, 24.755], [8.389, 2.966, 24.378], [6.589, 5.322, 21.063], [4.887, 8.218, 24.375], [1.298, 7.944, 18.989], [1.387, 6.747, 22.989], [4.885, 1.501, 22.984], [4.886, 6.749, 22.986], [3.134, 9.507, 24.738], [10.154, 8.041, 20.998], [8.41, 9.166, 20.718], [1.359, 2.5, 19.161], [10.088, 2.896, 20.899], [1.313, -0.017, 19.074], [10.172, 0.137, 21.101], [10.134, 7.069, 24.804], [3.136, 5.63, 23.281], [3.022, 0.122, 21.093], [1.415, 3.985, 20.646], [8.326, 2.613, 19.089], [8.356, 0.038, 19.232], [6.635, 5.633, 23.278], [3.108, 1.32, 19.415], [10.14, 1.816, 24.798], [4.693, 5.287, 18.992], [8.386, 8.221, 24.376], [6.745, 8.078, 20.71], [8.391, 4.225, 22.798], [1.39, 1.501, 22.979], [1.382, 9.472, 22.791], [1.368, 5.398, 19.164], [6.638, 9.513, 24.747], [10.382, 9.138, 16.755], [4.892, 9.474, 22.792], [10.141, 4.259, 24.755], [1.371, 9.214, 20.722], [3.136, 1.813, 24.804], [8.571, 5.391, 19.279], [3.993, 3.231, 15.082], [4.882, 4.223, 22.799], [4.886, 2.966, 24.379], [6.511, 2.831, 20.798], [6.637, 4.26, 24.749], [3.136, 6.687, 19.315], [1.77, 9.332, 17.345], [10.196, 6.599, 19.552], [3.143, 5.404, 21.089], [8.385, 6.75, 22.987], [10.138, 0.382, 23.271], [6.636, 1.819, 24.8], [1.386, 8.216, 24.376], [6.636, 0.384, 23.272], [3.139, 7.067, 24.807], [10.136, 9.511, 24.746], [8.388, 1.5, 22.984], [4.928, 0.055, 19.316], [3.215, 2.868, 20.789], [1.389, 2.965, 24.377], [1.386, 4.221, 22.796], [8.163, 8.348, 14.948], [3.188, 5.486, 11.493], [10.108, 2.195, 12.49], [8.268, 3.248, 12.977], [0.114, 6.814, 14.668], [6.962, 1.172, 17.341], [4.819, 2.461, 18.735], [9.561, 7.97, 14.013], [3.1, 7.758, 17.229], [4.832, 7.81, 19.134], [2.504, 9.365, 12.792], [8.323, 9.465, 17.152], [5.369, 5.971, 15.833], [4.096, 1.32, 13.373], [7.392, 4.743, 14.405], [3.261, 3.2, 10.204], [4.73, 3.676, 12.462], [8.422, 2.539, 16.821], [0.073, 9.418, 13.748], [6.678, 6.621, 18.816], [8.54, 2.138, 15.171], [2.273, 9.46, 15.369], [4.135, 7.585, 13.676], [4.819, 1.797, 16.527], [1.29, 5.543, 12.488], [9.068, 7.41, 12.528], [4.708, 8.0, 15.745]]}, "run_times": ["melt and quench of 2 cells with the learned potential PET-MAD, 64 runs (171 atoms): 2,659 to 7,281 s each on 4 vCPUs (AMD EPYC, Intel Xeon).", "r²SCAN relaxation, 127 runs (171 atoms): 703 to 15,956 s each on 16 vCPUs (AMD EPYC, Intel Xeon).", "HSE06 single point, 4 runs (171 atoms): 905 to 3,491 s each on 16 vCPUs (AMD EPYC, Intel Xeon).", "r²SCAN relaxation, with no result as it passed its time limit: 21,604 s on 16 vCPUs (AMD EPYC)."]}